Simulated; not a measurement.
{"formula": "Mg5VO6", "space_group": "C2/m", "property": "magnetocrystalline anisotropy and orbital moments", "method": {"name": "r²SCAN with spin–orbit coupling, in the projected form, by second variation", "program": "dft", "known_error": "On insulators with first-row d³ or high-spin d⁵ ions in our tests, it missed the measured anisotropy by up to 0.35 meV per magnetic atom. On eight of those in the DFT code, second variation missed by up to 0.13 meV, which was half of that crystal's measured value, and gave the wrong sign for one with a tiny anisotropy. r²SCAN has no unique form for spins that can tilt. On 60 random magnets with small cells, in the DFT code but with older PAW data and coarser k-meshes, the spin–orbit part in its multicollinear form, which we trust less, differed from the projected form's by a median of 21%, and had the other sign for 6. In the projected form, second variation came within 10% of self-consistent runs for 56 of the 58 of those that had both."}, "notes": ["These values belong to the calculated collinear order, which may well not be the real one, and another order would have others.", "Spin–orbit coupling is added to the collinear state by second variation. In r²SCAN the spin moments within atomic spheres are V ±2.22 μB. This calculation leaves out the U, so its moments and gap differ from the ground state's. Without spin–orbit coupling, and on a rough k-mesh, the gap is about 2.1 eV.", "The anisotropy is for 0 K, and includes the dipolar energy. We haven't tested the orbital moments against measurements.", "The remaining notes are on the crystal's structure and ground state.", "In our tests on oxides, the gap in r²SCAN with a U missed measured ones by 0.5 eV on average, and was about as often too wide as too narrow.", "r²SCAN+U can choose the wrong magnetic order, or give one to a crystal that really has none."], "caution": "Some of these results are doubtful; see the notes after them.", "structure": {"cell": {"a": 5.18, "b": 8.975, "c": 5.178, "beta": 109.46}, "sites": [["Mg", "2a", 0, 0, 0], ["Mg", "4g", 0, 0.3336, 0], ["Mg", "4h", 0, 0.1669, 0.5], ["V", "2d", 0, 0.5, 0.5], ["O", "4i", 0.2454, 0, 0.755], ["O", "8j", 0.2457, 0.1698, 0.2471]], "relaxed_in": "r²SCAN+U (U = 1 eV on V)", "starting_structure": "a calculated one from the Alexandria database"}, "values": {"anisotropy_constant_MJ_per_m3": 0.011, "anisotropy_energy_meV_per_magnetic_atom": 0.0076, "easy_axis": "[1 0 0.16]", "hard_axis": "b", "direction_is_clear_of_the_known_error": false, "orbital_moments_μB": {"spins along [1 0 0.16]": {"V": -0.022}, "spins along [0.18 0 1]": {"V": -0.022}}}, "ground_state": {"method": "r²SCAN+U", "program": "dft", "energy_above_hull_meV_per_atom": 10, "magnetic_order": "antiferromagnetic"}, "notes_on_the_results": {"notes": ["In the calculated order, spins are opposed in 3/4 of the V–V pairs at 5.18 Å and in all at 5.98 Å. The real crystal's pattern can be another.", "The easiest direction comes out as [1 0 0.16]. Spins along [0.18 0 1] cost 0.0076 meV per magnetic atom more, and along b, the hardest, 0.0116. The barrier between the first two is K = 0.0108 MJ/m³. K is less than semilocal functionals usually miss by in an insulator, so which direction is easier isn't settled.", "In meV per magnetic atom, the energy along [0.18 0 1] less that along [1 0 0.16] is made of −0.0011 from spin–orbit coupling in second variation and +0.0088 from the dipolar fields between the atoms (without a sample's shape). Half the change in each element's spin–orbit energy is Mg +0.0000, V −0.0012, O +0.0000. That splits what two elements cause together equally between them, and would add up to the first part if second order were exact.", "Orbital moments are means over a site's atoms, projected on orthogonalised (Löwdin) atomic orbitals, in second variation, and positive where parallel to the atom's spin.", "The dipolar part is summed over the spin density of the run without spin–orbit coupling. It leaves out each atom's field on itself, taking an atom to be all the points that lie nearest to it. With touching spheres as the atoms, it would be +0.0086 meV per magnetic atom, in place of +0.0088.", "In its projected form, r²SCAN sees the spin density only along the direction that is being tested, so a tilt of the spins away from that direction has no exchange field.", "The finest k-mesh has 432 points, with a smearing of 0.05 eV. The directions are compared by their free energies at that smearing. The PAW data and the cutoff, of 594 eV, are the defaults of the DFT code.", "The remaining notes are on the crystal's structure and ground state.", "The lowest calculated mixture of competing phases rests on the fitted energy of V, with which that metal's compounds are usually off by 0.1 eV for each of its atoms, and seldom by over 0.3. Alloys and other metal-rich compounds of V are left out in r²SCAN+U, and one of them might lower the mixture."]}, "run_times": {"this_property": ["r²SCAN single point (24 atoms, 54 k-points, spin-polarised): 2.4 min on 4 vCPUs (Intel Xeon).", "NumPy and SciPy, dipolar sum over the spin density: 80 s on 4 vCPUs (Intel Xeon).", "r²SCAN single point with force-theorem magnetic anisotropy, continued from the converged state (24 atoms, 54 k-points, 432-point k-mesh for the non-self-consistent bands, spin-polarised): 27 min on 4 vCPUs (Intel Xeon).", "Together these used 2.1 vCPU-hours."]}}